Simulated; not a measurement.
{"formula": "ScHf2Co9", "space_group": "R-3m", "property": "electric field gradients and quadrupole couplings", "method": {"name": "r²SCAN", "program": "dft", "known_error": "In our tests on 74 crystals, none a known magnet or with a U, 83 quadrupole couplings lay typically 10% from the measured ones, but small ones can be far off, and in four salts with nearly degenerate d orbitals Fe's Mössbauer splittings were mostly 1.6 to 3 times too large."}, "notes": ["The gradients are for atoms at rest. Vzz is the tensor's principal value of largest size. A coupling is the size of eQVzz/h, for the isotope's tabulated quadrupole moment Q (Stone, IAEA, INDC(NDS)-0833, 2021). A site's number counts its element's sites in the structure's order.", "Spin–orbit coupling is left out, which can move the gradients at and beside Hf. In our tests it moved some heavy elements' by next to nothing, and Bi's in Bi₂Se₃ by over half.", "The gradients are those of the magnetic state, whose order, uneven filling of the orbitals or slight distortion can give a site a gradient or an asymmetry that the structure's symmetry forbids. Where it makes a site's atoms differ, the largest is given. An NQR line leaves out the hyperfine field of that order, which would split it.", "The remaining notes are on the crystal's structure and ground state.", "r²SCAN puts the magnetic metals Cr, Fe and Co too low in energy beside many of their compounds, so one that has been made can seem unstable, most of all where that element is among its competing phases.", "r²SCAN can give a metal moments that are too large, or that the real one lacks, and can choose the wrong order."], "caution": "Some of these results are doubtful; see the notes after them.", "values": {"sites": {"Sc": {"Vzz_1e21_V_per_m2": 2.9, "asymmetry": 0.0, "Vzz_axis": "along c", "isotope": "45Sc", "quadrupole_coupling_size_MHz": 15.5, "highest_NQR_line_MHz": 3.31}, "Hf": {"Vzz_1e21_V_per_m2": 7.31, "asymmetry": 0.0, "isotope": "177Hf", "quadrupole_coupling_size_MHz": 596, "highest_NQR_line_MHz": 128}, "Co1": {"Vzz_1e21_V_per_m2": -6.4, "asymmetry": 0.0, "isotope": "59Co", "quadrupole_coupling_size_MHz": 65.0, "highest_NQR_line_MHz": 13.9}, "Co2": {"Vzz_1e21_V_per_m2": -5.25, "asymmetry": 0.0, "isotope": "59Co", "quadrupole_coupling_size_MHz": 53.3, "highest_NQR_line_MHz": 11.4}, "Co3": {"Vzz_1e21_V_per_m2": -5.55, "asymmetry": 0.49, "isotope": "59Co", "quadrupole_coupling_size_MHz": 56.3, "highest_NQR_line_MHz": 11.8}}}, "structure": {"cell": {"a": 4.821, "c": 23.574}, "sites": [["Sc", "3a", 0, 0, 0], ["Hf", "6c", 0, 0, 0.1403], ["Co", "3b", 0, 0, 0.5], ["Co", "6c", 0, 0, 0.332], ["Co", "18h", 0.167, 0.833, 0.2496]], "relaxed_in": "r²SCAN", "starting_structure": "a calculated one from the Alexandria database"}, "ground_state": {"method": "r²SCAN", "program": "dft", "energy_above_hull_meV_per_atom": 44, "magnetic_order": "ferromagnetic"}, "notes_on_the_results": {"notes": ["At Hf, Co1, Co2 and Co3, a coarser mesh of k-points may change the gradient by up to a quarter, or by 0.04 × 10²¹ V/m² where it is small."]}, "run_times": {"this_property": ["r²SCAN single point with electric field gradients, 2 runs (12 atoms, spin-polarised): 32 s (500 k-points) and 66 s (1,323 k-points) on 16 vCPUs (AMD EPYC)."]}}